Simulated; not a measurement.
{"material": "amorphous SiO₂/largely crystalline HfO₂ with an oxide layer of 50% Ge and 50% Ra", "family": "dipole layers between amorphous silica and largely crystalline hafnia", "design": {"dopant": "Ra", "codopant": "Ge", "share": 50}, "added_cations_1e14_per_cm2": {"Ge": 3.63, "Ra": 3.63}, "method": "Learned potentials made this structure. NEP89 quenched the two films, and PET-MAD relaxed them, and then, with every mass set to 25 u, melted the middle of the stack at 5000 K, held it at 3200 K for 4.5 ps, cooled it to 1400 K in 9 ps and then to 100 K, and relaxed it. r²SCAN at 500 eV (PAW, Γ point, dipole correction) then relaxed it for up to 12 steps, towards 0.12 eV/Å. Atoms tagged 0 stayed where the potentials put them, and those tagged 2 moved as one body. The undoped stacks' and crystalline oxides' values were calculated beforehand in the DFT code, with the same PAW files. A threshold shift is the vacuum step of a blank, which is the same stack with a layer of HfO₂, less this stack's.", "check_against_measurements": "This method missed its check: for six elements, differences between mean shifts were 0.32 V off, where 0.25 was allowed and predicting no change gives 0.44. That supports a large change's direction, and not its size. The other quantities are unchecked. No measured shift was compared for Ge. No measured shift was compared for Ra.", "limits": "There is no silicon channel, gate metal or fixed charge, and the layer was put at the interface by hand. The potentials have no explicit long-range electrostatics. PET-MAD's energies favour large dipoles more than r²SCAN's do, so it probably exaggerates differences between layers. The slab's free faces can set its gap. The melt's height is fixed by an assumed volume for each oxide, which the added thickness mostly repeats.", "note": "This is one small glass. Its step scatters from glass to glass by 0.6 to 1.2 V, depending on the layer, so only the mean of many is a prediction. A state's shares are as the DFT code divides it among the atoms, and another division would give other shares.", "zero_of_the_shifts": "The blank only adds HfO₂ to HfO₂, which should shift nothing, yet its vacuum step lies 0.26 ± 0.05 V from that of the stack with no layer, for an unknown cause. So the zero of these shifts is unsure by about that much, and those from the blank were mostly more negative than the measured ones.", "threshold_shift_of_all_cells_V": {"mean": -0.895, "standard_error": 0.082, "cells": 118, "mean_from_the_stack_with_no_layer": -0.644}, "r2SCAN": {"vacuum_step_hafnia_less_silica_eV": -0.31, "slab_gap_eV": 3.732, "highest_filled_state_shares": {"O": 0.95, "Si": 0.0, "Hf": 0.01, "Ge": 0.02, "Ra": 0.02}, "lowest_empty_state_shares": {"O": 0.65, "Si": 0.05, "Hf": 0.05, "Ge": 0.17, "Ra": 0.08}, "threshold_shift_V": -1.551, "largest_force_left_eV_per_angstrom": 0.092, "dopants": {"Ge": {"effective_coordination_number": 3.91, "oxygen_bond_angstrom": 1.761, "share_of_its_oxygens_on_Si": 0.36, "share_of_its_oxygens_on_Hf": 0.36}, "Ra": {"effective_coordination_number": 6.39, "oxygen_bond_angstrom": 2.848, "share_of_its_oxygens_on_Si": 0.16, "share_of_its_oxygens_on_Hf": 0.68}}, "Si_O_Si_bridges": 45, "oxygens_on_one_Si": 6, "O_O_bonds": 0}, "structure_from_the_learned_potentials": {"cell_angstrom": [10.5, 10.5, 29.0], "elements": "O O O O Si O Si O O O O O Si O O Si Si Si O Si Si O O O Si O Si O O Si O O O Si O O O O O Si Si O O Si O O O O O Si Si O O O O O O Si Si O Si O O O Si Si O O Si O O Si O Hf Hf O O O O O O O O O O O O Hf O O Hf Hf O O O Hf Hf O O Hf O Hf Hf O Hf Hf Hf Hf O O Hf O Hf O O O O O O O O O O Hf O O O O Hf Hf Hf Hf O O O O Hf O Hf O O Hf O O Ge O Ra O O O Ra Ra Ra O O O O Ge O O O O Ge Ge", "tags": "01001111001000010100011011110001001000001110110010001011111100011010110121211222221112211222122211121112112111222212111121112122211212222221211111111111111111111111", "positions_angstrom": [[7.958, 3.794, 7.365], [6.345, 8.714, 9.724], [5.118, 6.359, 5.065], [9.864, 5.05, 5.814], [2.899, 9.701, 9.277], [0.812, 2.812, 9.503], [3.067, 4.726, 10.571], [6.988, 8.064, 12.176], [9.252, 0.925, 7.516], [0.346, 1.408, 5.383], [1.873, 4.363, 11.627], [6.62, 9.999, 7.378], [1.799, 3.466, 8.327], [5.679, 4.941, 7.153], [5.818, 0.955, 5.206], [0.752, 5.267, 12.393], [1.825, 1.175, 6.06], [6.94, 7.525, 10.627], [1.164, 7.209, 6.271], [4.845, 2.131, 5.756], [5.746, 4.946, 5.521], [6.35, 3.784, 9.461], [5.378, 9.289, 14.04], [1.703, 10.051, 6.066], [1.093, 1.332, 10.118], [5.94, 6.296, 10.395], [8.407, 3.958, 12.615], [8.393, 2.455, 11.957], [5.318, 7.782, 7.394], [0.31, 5.913, 6.845], [3.46, 8.271, 5.72], [1.282, 1.387, 11.733], [8.858, 8.914, 8.545], [5.643, 9.071, 8.328], [2.662, 8.794, 10.639], [2.117, 8.838, 8.145], [7.311, 4.863, 5.056], [4.976, 3.59, 5.004], [1.847, 2.175, 7.349], [2.095, 8.552, 6.546], [9.516, 7.543, 9.113], [0.424, 7.687, 9.858], [8.091, 0.58, 10.034], [9.296, 1.217, 5.886], [2.896, 3.617, 15.12], [3.106, 3.877, 9.181], [4.357, 10.012, 8.645], [9.771, 6.56, 7.871], [9.738, 4.791, 12.044], [6.4, 3.652, 7.837], [5.002, 7.804, 5.794], [8.697, 2.614, 5.31], [2.774, 6.268, 10.142], [8.28, 0.032, 5.337], [0.021, 0.212, 9.656], [6.918, 0.227, 12.384], [4.489, 4.417, 11.277], [9.118, 0.022, 8.862], [6.784, 9.317, 13.182], [1.176, 6.834, 12.115], [6.719, 10.214, 5.741], [3.318, 1.574, 5.483], [5.481, 2.404, 7.266], [9.431, 0.18, 12.452], [8.212, 0.894, 11.63], [8.514, 4.124, 5.868], [2.481, 0.716, 9.586], [6.064, 8.851, 5.117], [5.999, 4.718, 10.745], [8.417, 7.03, 10.189], [1.253, 4.799, 7.578], [1.769, 7.424, 10.691], [6.244, 2.384, 22.172], [8.674, 9.361, 19.876], [7.709, 2.381, 23.565], [0.884, 5.151, 14.014], [7.552, 4.124, 20.133], [0.991, 5.884, 22.175], [0.991, 9.388, 22.172], [0.994, 2.387, 22.182], [8.967, 9.397, 21.974], [3.755, 7.638, 23.931], [4.859, 0.662, 20.282], [7.565, 0.647, 20.061], [0.591, 7.88, 16.345], [6.561, 4.129, 23.994], [3.718, 9.398, 21.976], [0.831, 0.594, 18.654], [4.765, 5.815, 18.281], [3.753, 4.136, 23.942], [5.131, 7.632, 22.465], [7.714, 5.881, 23.564], [2.314, 4.137, 19.986], [1.316, 7.636, 23.984], [8.969, 2.385, 21.983], [5.125, 0.634, 22.464], [6.102, 4.12, 18.736], [7.292, 9.354, 18.311], [4.842, 7.589, 20.272], [10.375, 0.637, 22.467], [2.298, 7.59, 20.07], [6.097, 7.627, 18.609], [3.427, 9.362, 19.867], [6.566, 7.632, 23.99], [3.404, 5.881, 19.833], [6.114, 0.576, 18.637], [7.714, 9.386, 23.561], [3.418, 2.374, 19.843], [10.086, 7.601, 20.3], [9.991, 2.309, 18.326], [2.463, 5.884, 23.561], [6.241, 9.383, 22.175], [2.462, 2.385, 23.569], [9.001, 4.136, 23.938], [2.035, 2.352, 18.23], [1.309, 0.634, 23.993], [4.848, 4.118, 20.309], [2.988, 9.138, 15.679], [6.049, 7.728, 16.43], [10.106, 4.129, 20.221], [9.0, 0.633, 23.939], [9.99, 5.927, 18.28], [4.792, 9.381, 18.389], [8.704, 5.868, 19.85], [6.558, 0.634, 23.99], [2.33, 0.642, 20.093], [3.751, 0.637, 23.938], [1.313, 4.138, 23.996], [10.378, 7.637, 22.462], [8.702, 2.37, 19.873], [0.804, 7.671, 18.61], [10.377, 4.133, 22.47], [7.559, 7.574, 20.052], [8.968, 5.887, 21.978], [9.005, 7.638, 23.931], [3.721, 5.882, 21.978], [2.462, 9.389, 23.559], [3.718, 2.389, 21.983], [5.126, 4.13, 22.469], [2.016, 5.903, 18.163], [6.242, 5.88, 22.179], [0.822, 4.102, 18.503], [6.147, 0.347, 16.392], [0.314, 4.019, 16.402], [1.289, 9.411, 15.751], [7.278, 2.429, 18.215], [3.582, 1.294, 15.999], [2.021, 9.361, 18.351], [10.013, 9.387, 18.422], [7.069, 4.607, 11.945], [3.328, 6.528, 15.819], [8.726, 1.741, 15.894], [8.898, 6.277, 15.753], [8.374, 3.978, 14.215], [4.785, 2.39, 18.284], [10.08, 0.66, 20.329], [0.94, 9.877, 14.016], [0.45, 0.766, 13.112], [7.281, 5.792, 18.2], [0.405, 2.206, 14.184], [7.742, 9.196, 14.558], [0.788, 0.425, 16.528], [6.239, 9.263, 15.651], [1.202, 3.656, 14.946]]}, "structure_after_r2SCAN": {"cell_angstrom": [10.5, 10.5, 29.0], "elements": "O O O O Si O Si O O O O O Si O O Si Si Si O Si Si O O O Si O Si O O Si O O O Si O O O O O Si Si O O Si O O O O O Si Si O O O O O O Si Si O Si O O O Si Si O O Si O O Si O Hf Hf O O O O O O O O O O O O Hf O O Hf Hf O O O Hf Hf O O Hf O Hf Hf O Hf Hf Hf Hf O O Hf O Hf O O O O O O O O O O Hf O O O O Hf Hf Hf Hf O O O O Hf O Hf O O Hf O O Ge O Ra O O O Ra Ra Ra O O O O Ge O O O O Ge Ge", "tags": "01001111001000010100011011110001001000001110110010001011111100011010110121211222221112211222122211121112112111222212111121112122211212222221211111111111111111111111", "positions_angstrom": [[7.958, 3.794, 7.365], [6.347, 8.705, 9.706], [5.118, 6.359, 5.065], [9.864, 5.05, 5.814], [2.898, 9.697, 9.281], [0.81, 2.807, 9.487], [3.058, 4.734, 10.544], [7.006, 8.016, 12.109], [9.252, 0.925, 7.516], [0.346, 1.408, 5.383], [1.86, 4.337, 11.568], [6.62, 9.999, 7.378], [1.799, 3.466, 8.327], [5.679, 4.941, 7.153], [5.818, 0.955, 5.206], [0.709, 5.211, 12.329], [1.825, 1.175, 6.06], [6.93, 7.489, 10.581], [1.164, 7.209, 6.271], [4.845, 2.131, 5.756], [5.746, 4.946, 5.521], [6.326, 3.755, 9.449], [5.314, 9.188, 13.889], [1.703, 10.051, 6.066], [1.088, 1.319, 10.094], [5.915, 6.279, 10.306], [8.397, 3.904, 12.49], [8.339, 2.441, 11.761], [5.318, 7.782, 7.394], [0.31, 5.913, 6.845], [3.46, 8.271, 5.72], [1.293, 1.31, 11.692], [8.858, 8.914, 8.545], [5.643, 9.071, 8.328], [2.641, 8.797, 10.639], [2.117, 8.838, 8.145], [7.311, 4.863, 5.056], [4.976, 3.59, 5.004], [1.847, 2.175, 7.349], [2.095, 8.552, 6.546], [9.508, 7.542, 9.109], [0.411, 7.71, 9.852], [8.029, 0.555, 9.949], [9.296, 1.217, 5.886], [2.786, 3.479, 14.986], [3.116, 3.882, 9.153], [4.357, 10.012, 8.645], [9.771, 6.56, 7.871], [9.713, 4.742, 11.901], [6.4, 3.652, 7.837], [5.002, 7.804, 5.794], [8.697, 2.614, 5.31], [2.759, 6.276, 10.109], [8.28, 0.032, 5.337], [0.006, 0.21, 9.634], [6.857, 0.197, 12.295], [4.472, 4.435, 11.261], [9.105, 0.014, 8.849], [6.744, 9.279, 13.096], [1.147, 6.78, 12.072], [6.719, 10.214, 5.741], [3.318, 1.574, 5.483], [5.481, 2.404, 7.266], [9.366, 0.146, 12.333], [8.145, 0.87, 11.544], [8.514, 4.124, 5.868], [2.469, 0.718, 9.524], [6.064, 8.851, 5.117], [5.978, 4.716, 10.712], [8.397, 6.98, 10.132], [1.253, 4.799, 7.578], [1.751, 7.42, 10.687], [6.076, 2.062, 21.926], [8.553, 9.056, 19.624], [7.54, 2.06, 23.319], [0.79, 5.031, 13.932], [7.407, 3.825, 19.921], [0.823, 5.563, 21.93], [0.823, 9.067, 21.926], [0.826, 2.066, 21.936], [8.798, 9.076, 21.728], [3.587, 7.316, 23.685], [4.706, 0.349, 20.052], [7.429, 0.342, 19.829], [0.568, 7.604, 16.113], [6.393, 3.808, 23.748], [3.55, 9.077, 21.73], [0.71, 0.292, 18.404], [4.654, 5.528, 18.035], [3.585, 3.814, 23.696], [4.963, 7.311, 22.22], [7.545, 5.559, 23.318], [2.173, 3.832, 19.762], [1.148, 7.315, 23.738], [8.801, 2.063, 21.737], [4.957, 0.313, 22.218], [5.982, 3.819, 18.525], [7.174, 9.053, 18.072], [4.701, 7.277, 20.028], [10.207, 0.316, 22.221], [2.165, 7.285, 19.827], [5.972, 7.324, 18.376], [3.296, 9.06, 19.616], [6.398, 7.31, 23.744], [3.273, 5.571, 19.571], [5.979, 0.291, 18.423], [7.545, 9.064, 23.315], [3.278, 2.072, 19.588], [9.946, 7.298, 20.061], [9.873, 1.987, 18.111], [2.295, 5.563, 23.315], [6.072, 9.062, 21.93], [2.294, 2.064, 23.324], [8.833, 3.814, 23.692], [1.91, 2.057, 17.99], [1.141, 0.312, 23.747], [4.697, 3.819, 20.068], [2.933, 8.923, 15.401], [5.956, 7.477, 16.18], [9.955, 3.822, 19.983], [8.832, 0.312, 23.693], [9.88, 5.648, 18.068], [4.678, 9.079, 18.155], [8.57, 5.568, 19.605], [6.39, 0.313, 23.744], [2.189, 0.338, 19.848], [3.583, 0.316, 23.692], [1.144, 3.816, 23.75], [10.21, 7.315, 22.216], [8.564, 2.064, 19.631], [0.697, 7.363, 18.362], [10.209, 3.812, 22.224], [7.418, 7.27, 19.812], [8.8, 5.565, 21.732], [8.837, 7.316, 23.686], [3.552, 5.56, 21.732], [2.294, 9.067, 23.314], [3.55, 2.068, 21.738], [4.957, 3.809, 22.223], [1.908, 5.59, 17.931], [6.074, 5.558, 21.933], [0.697, 3.809, 18.286], [6.022, 0.141, 16.238], [0.14, 3.764, 16.234], [1.235, 9.137, 15.52], [7.165, 2.144, 18.002], [3.481, 1.056, 15.726], [1.914, 9.063, 18.104], [9.9, 9.069, 18.179], [7.051, 4.617, 11.894], [3.292, 6.284, 15.613], [8.651, 1.531, 15.733], [8.829, 6.074, 15.603], [8.356, 3.851, 14.071], [4.668, 2.084, 18.065], [9.94, 0.33, 20.085], [0.88, 9.645, 13.774], [0.412, 0.618, 13.019], [7.169, 5.484, 17.968], [0.324, 2.049, 14.059], [7.682, 9.148, 14.47], [0.674, 0.131, 16.282], [6.139, 9.062, 15.516], [1.096, 3.496, 14.818]]}, "run_times": ["melt and quench of 2 cells with the learned potential PET-MAD, 64 runs (164 atoms): 2,034 to 4,594 s each on 4 vCPUs (AMD EPYC, Intel Xeon).", "r²SCAN relaxation, 128 runs (164 atoms): 271 to 3,019 s each on 16 vCPUs (AMD EPYC, Intel Xeon).", "HSE06 single point, 4 runs (164 atoms): 438 to 837 s each on 16 vCPUs (AMD EPYC, Intel Xeon)."]}